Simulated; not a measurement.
{"formula": "Sm3(BO3)S3", "space_group": "P-1", "property": "elastic stiffness", "method": {"name": "r²SCAN, from the stresses under strains of about 1% with the atoms relaxed, at 0 K", "program": "our DFT code", "known_error": "In our tests of r²SCAN on semiconductors and insulators without moments, the bulk modulus was typically 6% from the measured one (167 crystals), and the shear modulus 4%, mostly too high (57)."}, "notes": ["The constants are the independent ones, in Voigt's notation, with x along a and y in the plane of a and b.", "The first three moduli are a polycrystal's, as Hill's means of Reuss's and Voigt's bounds, and they give the sound speeds and the Debye temperature. The hydrostatic bulk modulus is a single crystal's, in the limit of zero pressure. The minimum conductivity is Cahill's estimate of what vibrations alone would carry in the same solid fully disordered, at high temperature, and isn't the crystal's.", "An elastically stable crystal can still have unstable vibrations.", "With 4f held in the core, any softening from those electrons' order or their response to a strain is left out. In our tests on 19 such crystals of trivalent lanthanides, eight of them elements, the bulk modulus was typically 4% from the measured one.", "The remaining notes are on the crystal's structure and ground state.", "Sm is calculated as trivalent, with its 4f electrons held in the core, so their moment and levels are left out. Its PAW file is pslibrary's, regenerated with an added f projector that was set by agreement with VASP.", "Sm's empty 4f level may really lie below the conduction band, and narrow the gap.", "The gap in r²SCAN is typically 20 to 30% too narrow, by our tests."], "structure": {"cell": {"a": 4.03, "b": 7.663, "c": 11.272, "alpha": 91.27, "beta": 91.21, "gamma": 90.53}, "sites": [["Sm", "2i", 0.2258, 0.2408, 0.0051], ["Sm", "2i", 0.2302, 0.6302, 0.677], ["Sm", "2i", 0.2636, 0.1397, 0.6481], ["B", "2i", 0.3912, 0.5587, 0.1483], ["O", "2i", 0.2657, 0.6261, 0.0451], ["O", "2i", 0.2787, 0.4017, 0.1892], ["O", "2i", 0.324, 0.365, 0.8027], ["S", "2i", 0.2372, 0.6261, 0.4172], ["S", "2i", 0.2524, 0.9402, 0.8606], ["S", "2i", 0.2535, 0.1159, 0.3949]], "relaxed_in": "r²SCAN", "starting_structure": "a calculated one from the Materials Project"}, "values": {"bulk_modulus_GPa": 98.9, "shear_modulus_GPa": 47.8, "young_modulus_GPa": 123, "poisson_ratio": 0.29, "elastically_stable": true, "elastic_constants_GPa": {"C11": 161, "C12": 62.0, "C13": 73.0, "C22": 168, "C23": 70.2, "C33": 161, "C44": 47.1, "C55": 53.2, "C66": 46.9, "C14": -3.3, "C15": 9.7, "C16": 2.5, "C24": -13.4, "C25": 7.6, "C26": 4.5, "C34": -1.3, "C35": 5.3, "C36": -3.4, "C45": 4.0, "C46": 1.5, "C56": -3.1}, "density_g_per_cm3": 5.79, "hydrostatic_bulk_modulus_GPa": 97.8, "bulk_modulus_bounds_GPa": [97.8, 100], "shear_modulus_bounds_GPa": [47.1, 48.4], "universal_anisotropy_index": 0.16, "bulk_over_shear_modulus": 2.07, "young_moduli_along_x_y_z_GPa": [120, 126, 115], "linear_compressibilities_along_x_y_z_per_TPa": [3.58, 3.54, 3.1], "longitudinal_sound_speed_km_per_s": 5.3, "transverse_sound_speed_km_per_s": 2.87, "mean_sound_speed_km_per_s": 3.21, "debye_temperature_K": 368, "minimum_lattice_thermal_conductivity_W_per_m_K": 0.92}, "ground_state": {"method": "r²SCAN", "program": "our DFT code", "energy_above_hull_meV_per_atom": 0, "magnetic_order_without_4f_moments": "none"}, "run_times": {"this_property": ["Our DFT code, r²SCAN relaxation in a fixed cell for the elastic constants, 13 runs (20 atoms, 56 k-points): from 21 s (4 steps) to 32 s (6 steps) on 16 vCPUs (AMD EPYC), summing to 6.0 min."]}}